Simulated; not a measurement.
{"formula": "Sr6YAl(BO3)6", "space_group": "R-3", "property": "point defect", "of": {"defect": "Mg on Y's site"}, "method": {"name": "HSE06 supercell at one k-point, with the atoms held where r²SCAN left them after a search in PBEsol, and corrected for its size", "program": "VASP 6.6.1, with our DFT code for the band gap and the permittivities, and pydefect 0.10.1 for the correction", "known_error": "Only two deep acceptors' levels were checked, which were 0.06 and 0.13 eV deeper than measured; it binds localised holes less deeply than our study in r²SCAN, by up to 2 eV in the widest gaps."}, "notes": ["Charges from +3 to −1 were calculated, in a supercell of 128 atoms whose images lie 12.2 Å apart. There, at one mean-value k-point, away from Γ, VASP relaxed 17 defect structures with PBEsol, and then, with r²SCAN, the best at each charge that the defect held. A relaxation stops, often at its first step in the second functional, once it is predicted to gain under 4 meV more in the first or 8 meV in the second, and that gain is counted. One that runs out of steps may have up to 50 meV left. The size correction (after Kumagai and Oba) uses a static permittivity of 10.1 to 10.4 by axis.", "The remaining notes are on the crystal's structure and ground state.", "The gap in r²SCAN is typically 20 to 30% too narrow, by our tests."], "caution": "Some of these results are doubtful; see the notes after them.", "values": {"stable_charges": null, "transition_levels": null}, "structure": {"cell": {"a": 12.164, "c": 9.089}, "sites": [["Sr", "18f", 0.042, 0.4725, 0.3045], ["Y", "3a", 0, 0, 0], ["Al", "3b", 0, 0, 0.5], ["B", "18f", 0.0573, 0.1901, 0.244], ["O", "18f", 0.0088, 0.2633, 0.195], ["O", "18f", 0.0312, 0.8701, 0.151], ["O", "18f", 0.0413, 0.1494, 0.3884]], "relaxed_in": "r²SCAN", "starting_structure": "a calculated one from the Materials Cloud three-dimensional crystals database, as copied in the data set Massive Atomic Diversity"}, "ground_state": {"method": "r²SCAN", "program": "our DFT code", "energy_above_hull_meV_per_atom": 0, "magnetic_order": "none"}, "notes_on_the_results": {"notes": ["VASP then ran HSE06 on three of the defect's structures and on the perfect cell, with the atoms held. Those are the states that were stable in r²SCAN or might become so, and the hybrid hasn't tested any other charge. The valence-band top is the perfect cell's highest level, moved by r²SCAN's step from its k-point to the true top, and the gap of 6.8 eV is HSE06's by our DFT code.", "Its levels in HSE06 aren't settled, since not every run finished soundly.", "Counting from the valence-band top, the study from r²SCAN's energies, in the same gap, has (0/−1) at 1.63 eV. That study's energy at a charge of 0 isn't plain r²SCAN's, whose self-interaction tends to spread a carrier. The trapped hole's energy is taken from its orbital, as calculated in the same structure without that carrier.", "These further numbers aren't settled. By HSE06's own states, at 0 and −1, (0/−1) lies 0.84 eV above the valence-band top."]}, "run_times": {"this_property": ["Our DFT code, r²SCAN single point (32 atoms, 3×3×3 k-mesh): 13 s on 4 vCPUs (AMD EPYC).", "Our DFT code, HSE06 single point with band energies (32 atoms, 3×3×3 k-mesh, bands at 1 k-point): 1.7 min on 16 vCPUs (Intel Xeon).", "Our DFT code, r²SCAN single point with band energies (32 atoms, 4×4×4 k-mesh, bands at 4 k-points): 12 s on 16 vCPUs (Intel Xeon).", "Our DFT code, r²SCAN DFPT Γ-point phonons, permittivity and Born charges with their ground state (32 atoms, 3×3×3 k-mesh, further k-points of its own for the field's response): 59 s on 16 vCPUs (AMD EPYC).", "pydefect, finite-size charge corrections, 25 runs: 2 to 4 s each on 4 vCPUs, summing to 60 s.", "Its runs, timed or not, include those on the perfect crystal, and the semilocal search for the defect's structures."]}}